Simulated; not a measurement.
{"series": "Exchange of hydroxide, oxide or water for C₂H₂O₄, to give B(III) with 1 × oxalate, at a net charge of q", "what_changes": "the net charge q, by protons", "about": "These values are gathered from the members' own records, and the series may have further members that aren't given here. A pair of members is compared in the methods that have both. The methods disagree on it if two put it in opposite orders, each by more than any stated margin, and it's otherwise too close to tell if one is within that margin. Signs are counted likewise. A percentage is null where the mean size is within the margin. Agreement between methods doesn't show that they're right.", "quantities": [{"quantity": "log₁₀ K of exchange, with 12 outer waters", "methods_and_checks": ["Single points in def2-TZVPD and SMD water, with any CCSD(T) in a local approximation (DLPNO) and near its basis limit, on B3LYP-D4's structures and vibrations of the lowest forms that a learned potential proposed, at 25 °C. Any CCSD(T) has ωB97M-V's outer waters. All methods share their arrangements, which scatter by about 6 kJ/mol a solute, so small differences between members may be chance. We found too few measured constants of this sort to check it. As a rough guide, this is the check of our binding constants. Against 553 binding constants that were measured, or follow from measured constants, ωB97M-V's values with 12 outer waters were 2.5 powers of ten off on average (50% of their mean size), with a mean error of +1.8."], "members": [{"member": "q = 0", "note": "[B(OH)₃] + C₂H₂O₄ ⇌ [B(C₂O₄)(OH)(H₂O)] + H₂O. Its record lists a doubt.", "ωB97M-V": 1.0, "PBE0-D3(BJ)": 2.4, "r²SCAN-D4": 1.1, "CCSD(T)": 1.3}, {"member": "q = −1", "note": "[B(OH)₄]⁻ + C₂H₂O₄ ⇌ [B(C₂O₄)(OH)₂]⁻ + 2 H₂O.", "ωB97M-V": 8.1, "PBE0-D3(BJ)": 8.0, "r²SCAN-D4": 6.4, "CCSD(T)": 8.7}], "agreement": {"margin": 0.5, "all methods": {"on_each_member's_sign": {"agree": 2, "disagree": 0}, "on_each_pair's_order": {"agree": 1, "disagree": 0}}, "PBE0-D3(BJ) against ωB97M-V": {"on_each_member's_sign": {"agree": 2, "disagree": 0}, "on_each_pair's_order": {"agree": 1, "disagree": 0}, "mean_difference": 0.65, "mean_absolute_difference_as_percent_of_the_mean_size": 16.5, "mean_absolute_difference_in_changes_between_members_as_percent_of_their_mean_size": 21.1}, "r²SCAN-D4 against ωB97M-V": {"on_each_member's_sign": {"agree": 2, "disagree": 0}, "on_each_pair's_order": {"agree": 1, "disagree": 0}, "mean_difference": -0.8, "mean_absolute_difference_as_percent_of_the_mean_size": 19.8, "mean_absolute_difference_in_changes_between_members_as_percent_of_their_mean_size": 25.4}, "CCSD(T) against ωB97M-V": {"on_each_member's_sign": {"agree": 2, "disagree": 0}, "on_each_pair's_order": {"agree": 1, "disagree": 0}, "mean_difference": 0.45, "mean_absolute_difference_as_percent_of_the_mean_size": 9.9, "mean_absolute_difference_in_changes_between_members_as_percent_of_their_mean_size": 4.2}}}, {"quantity": "log₁₀ K of exchange, with no outer waters", "methods_and_checks": ["Single points in def2-TZVPD and SMD water, with any CCSD(T) in a local approximation (DLPNO) and near its basis limit, on B3LYP-D4's structures and vibrations of the lowest forms that a learned potential proposed, at 25 °C. Each species' form was chosen by ωB97M-V, allowing for outer waters, and so needn't be its lowest without them, or in another method. We found too few measured constants of this sort to check it. As a rough guide, this is the check of our binding constants. Against 553 binding constants that were measured, or follow from measured constants, ωB97M-V's values with no outer waters were 9.3 powers of ten off on average (185% of their mean size), with a mean error of +9.3."]}, {"quantity": "the product's shortest bond from the centre to that ligand, in Å", "methods_and_checks": ["B3LYP-D4 in C-PCM water, with no outer waters. Each species' form was chosen by ωB97M-V, allowing for outer waters, and so needn't be its lowest without them, or in another method."], "members": [{"member": "q = 0", "note": "In [B(C₂O₄)(OH)(H₂O)].", "B3LYP-D4": 1.483}, {"member": "q = −1", "note": "In [B(C₂O₄)(OH)₂]⁻.", "B3LYP-D4": 1.544}]}]}